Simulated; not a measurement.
{"formula": "MgCuIn2", "space_group": "P4mm", "property": "Bader charges", "method": {"name": "r²SCAN, with Bader's analysis of the density", "program": "our DFT code", "known_error": "In our tests on over 100 crystals, our DFT code's and VASP's mean charges of an element differed by 0.01 e in the median, and by about 0.3 e at most, in perchlorates, where our DFT code's match a calculation with all the electrons."}, "notes": ["Sites are numbered by element in the order of the structure's list, and are given only where an element's atoms differ by 0.05 e or more.", "A Bader charge is not an oxidation state: in a salt it's usually smaller, and in an alloy it also counts how the atoms share the space.", "Our own script averages the atoms' charges, and gives any maximum of the density on a bond between two like atoms of a non-metal or metalloid to those atoms.", "Electrons between the atoms, as in an electride, count as an atom's unless the density has a maximum there."], "caution": "The crystal's structure or ground state is in some doubt; see the notes after the results.", "structure": {"cell": {"a": 3.111, "c": 8.393}, "sites": [["Mg", "1a", 0, 0, 0], ["Cu", "1b", 0.5, 0.5, 0.1923], ["In", "1a", 0, 0, 0.3976], ["In", "1b", 0.5, 0.5, 0.7159]], "relaxed_in": "r²SCAN", "starting_structure": "a calculated one from the Alexandria database"}, "values": {"mean_charges_e": {"Mg": 1.48, "Cu": -1.13, "In": -0.18}, "charges_of_unlike_sites_e": {"In1": 0.09, "In2": -0.45}, "mean_basin_volumes_Å3": {"Mg": 7.1, "Cu": 22.5, "In": 25.8}}, "ground_state": {"method": "r²SCAN", "program": "our DFT code", "energy_above_hull_meV_per_atom": 116, "magnetic_order": "none"}, "notes_on_the_results": {"notes": ["The remaining notes are on the crystal's structure and ground state.", "Another structure of this formula, one built by analogy in space group Cmcm, lies 95 meV per atom below the crystal."]}, "run_times": {"this_property": ["Our DFT code, r²SCAN single point with Bader charges (4 atoms, 2,560 k-points): 43 s on 4 vCPUs (Intel Xeon)."]}}